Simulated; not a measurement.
{"formula": "Sr2Ta2O7", "space_group": "Cmcm", "property": "phonon spectrum", "method": {"name": "harmonic phonons by finite displacements in r²SCAN", "program": "Our DFT code for the forces and phonopy 4.13 for the interpolation, with our own scripts for the force constants and sums", "known_error": "In our tests of r²SCAN, 11 of 136 crystals with a measured structure had an imaginary mode, and in 7 crystals whose lowest mode was at 20i to 73i cm⁻¹, VASP's lay within 9 cm⁻¹ of it."}, "notes": ["The force constants are from frozen waves at 6 distinct wavevectors, on a superlattice that is at least 7 Å across. One 10.5 Å across wasn't run, since it might have passed our limits on one calculation's memory, time or number of runs.", "The LO–TO splitting is from Born charges and ε∞ found by perturbation theory in our DFT code with r²SCAN.", "The optical frequencies at Γ are without the shift of the longitudinal modes.", "The zone's boundary is listed only where a wave doubles the cell.", "The dispersion's lines are in the reciprocal axes of the conventional cell, and run from Γ up to the wave that doubles the primitive cell. A point with * is interpolated, which is least sure for the lowest branches, and can make a real mode imaginary. At ζ = 0 the longitudinal modes have their shift for that direction. On a superlattice under 10 Å across, a low mode with * can be off by half or more, as one was in our test of HfVGe.", "A negative frequency is an imaginary one.", "Wavevectors q are in the reciprocal axes of the conventional cell. After ≡ comes the shortest equivalent one.", "The values leave out spin–orbit coupling.", "The remaining notes are on the crystal's structure and ground state.", "In a wide-gap oxide of Ti, V, Nb, Ta, Mo or W, the gap in r²SCAN is typically 0 to 15% below the measured edge of absorption, by our tests."], "caution": "Some of these results are doubtful; see the notes after them.", "values": {"has_imaginary_modes": true, "most_imaginary_frequency_cm-1": -71, "most_imaginary_at": "q = (1/2, 1/2, 0)", "highest_frequency_cm-1": 917, "optical_frequencies_at_gamma_cm-1": [-16, 58, 60, 66, 81, 83, 90, 98, 101, 105, 112, 117, 121, 121, 125, 131, 139, 141, 143, 164, 178, 183, 199, 200, 209, 223, 239, 243, 245, 252, 254, 278, 279, 296, 305, 313, 315, 322, 333, 342, 352, 354, 357, 359, 364, 427, 437, 438, 461, 546, 548, 568, 575, 599, 608, 622, 622, 681, 705, 812, 829, 870, 878], "highest_longitudinal_frequency_at_gamma_cm-1": 880, "frequencies_at_zone_boundary_cm-1": {"q = (1/2, 1/2, 0)": [-71, 38, 55, 66, 84, 84, 90, 108, 110, 112, 114, 117, 122, 127, 129, 129, 149, 152, 157, 165, 172, 177, 187, 193, 204, 206, 207, 217, 219, 223, 232, 238, 261, 268, 280, 280, 291, 297, 321, 350, 355, 388, 390, 400, 407, 427, 433, 435, 435, 455, 462, 464, 523, 547, 608, 610, 637, 639, 691, 692, 698, 699, 869, 876, 908, 917], "q = (1, 0, 0) ≡ (0, 1, 0)": [17, 32, 35, 42, 49, 66, 70, 72, 83, 83, 84, 99, 106, 114, 118, 118, 118, 120, 132, 139, 154, 161, 168, 175, 183, 201, 203, 204, 231, 238, 239, 246, 253, 256, 276, 281, 290, 310, 318, 325, 329, 338, 354, 354, 354, 359, 362, 415, 432, 434, 459, 462, 546, 550, 570, 575, 599, 604, 624, 682, 704, 753, 832, 834, 870, 880], "q = (1/2, 1/2, 1/2)": [46, 46, 76, 76, 84, 84, 104, 104, 106, 106, 108, 108, 124, 124, 143, 143, 147, 147, 154, 154, 190, 190, 204, 204, 209, 209, 223, 223, 243, 243, 251, 251, 278, 278, 313, 313, 329, 329, 353, 353, 374, 374, 380, 380, 392, 392, 422, 422, 439, 439, 461, 461, 513, 513, 631, 631, 639, 639, 677, 677, 713, 713, 891, 891, 896, 896], "q = (1, 0, 1/2) ≡ (0, 1, 1/2)": [67, 67, 70, 70, 84, 84, 91, 91, 106, 106, 111, 111, 114, 114, 120, 120, 138, 138, 152, 152, 162, 162, 179, 179, 212, 212, 220, 220, 237, 237, 251, 251, 269, 269, 287, 287, 300, 300, 319, 319, 331, 331, 346, 346, 356, 356, 393, 393, 396, 396, 445, 445, 549, 549, 551, 551, 585, 585, 658, 658, 773, 773, 829, 829, 860, 860], "q = (0, 0, 1/2)": [69, 69, 70, 70, 84, 84, 85, 85, 110, 110, 113, 113, 114, 114, 116, 116, 138, 138, 149, 149, 164, 164, 179, 179, 213, 213, 219, 219, 235, 235, 252, 252, 270, 270, 286, 286, 298, 298, 319, 319, 333, 333, 347, 347, 355, 355, 392, 392, 396, 396, 445, 445, 547, 547, 551, 551, 585, 585, 660, 660, 773, 773, 829, 829, 860, 860]}, "dispersion_cm-1": {"(ζ, 0, 0)": {"ζ = 0": [-16, 0, 0, 0, 58, 60, 66, 81, 83, 90, 98, 101, 112, 112, 117, 121, 124, 125, 131, 139, 141, 143, 164, 178, 199, 200, 209, 223, 239, 243, 245, 252, 254, 267, 279, 296, 305, 313, 315, 322, 328, 333, 352, 354, 357, 359, 364, 427, 431, 437, 438, 461, 547, 564, 568, 575, 608, 622, 622, 681, 705, 794, 812, 829, 870, 878], "ζ = 1/2*": [-71, 38, 55, 69, 76, 90, 90, 108, 110, 110, 114, 117, 122, 127, 129, 130, 150, 152, 156, 165, 173, 177, 187, 193, 205, 206, 207, 218, 218, 223, 233, 236, 263, 265, 277, 285, 291, 295, 322, 350, 355, 388, 390, 400, 407, 428, 431, 435, 436, 455, 462, 464, 523, 547, 608, 609, 637, 639, 691, 692, 698, 699, 869, 876, 908, 917], "ζ = 1": [17, 32, 35, 42, 49, 66, 70, 72, 83, 83, 84, 99, 106, 114, 118, 118, 118, 120, 132, 139, 154, 161, 168, 175, 183, 201, 203, 204, 231, 238, 239, 246, 253, 256, 276, 281, 290, 310, 318, 325, 329, 338, 354, 354, 354, 359, 362, 415, 432, 434, 459, 462, 546, 550, 570, 575, 599, 604, 624, 682, 704, 753, 832, 834, 870, 880]}, "(0, ζ, 0)": {"ζ = 0": [-16, 0, 0, 0, 58, 60, 66, 81, 83, 90, 98, 101, 105, 117, 121, 121, 125, 130, 135, 139, 141, 143, 164, 183, 187, 199, 200, 209, 223, 239, 243, 245, 252, 256, 278, 279, 296, 305, 313, 322, 333, 342, 352, 354, 357, 359, 362, 416, 427, 438, 459, 462, 547, 548, 568, 575, 599, 608, 622, 681, 705, 753, 829, 837, 870, 880], "ζ = 1/2*": [11, 19, 22, 31, 51, 61, 70, 79, 83, 86, 95, 98, 106, 117, 119, 120, 120, 122, 132, 139, 149, 156, 163, 182, 183, 200, 201, 206, 227, 238, 241, 246, 253, 256, 277, 280, 292, 308, 315, 324, 331, 340, 353, 354, 356, 359, 362, 415, 429, 437, 459, 462, 546, 549, 569, 575, 599, 606, 623, 681, 704, 753, 830, 836, 870, 880], "ζ = 1": [17, 32, 35, 42, 49, 66, 70, 72, 83, 83, 84, 99, 106, 114, 118, 118, 118, 120, 132, 139, 154, 161, 168, 175, 183, 201, 203, 204, 231, 238, 239, 246, 253, 256, 276, 281, 290, 310, 318, 325, 329, 338, 354, 354, 354, 359, 362, 415, 432, 434, 459, 462, 546, 550, 570, 575, 599, 604, 624, 682, 704, 753, 832, 834, 870, 880]}, "(0, 0, ζ)": {"ζ = 0": [0, 0, 0, 16, 58, 60, 66, 83, 90, 90, 101, 105, 112, 117, 120, 121, 121, 131, 139, 141, 143, 161, 164, 178, 183, 199, 209, 213, 239, 243, 245, 251, 254, 278, 279, 295, 296, 313, 315, 322, 333, 342, 352, 354, 357, 359, 364, 375, 427, 437, 438, 461, 547, 548, 575, 584, 599, 622, 622, 681, 705, 799, 812, 829, 870, 878], "ζ = 1/4*": [42, 50, 63, 69, 72, 76, 84, 86, 89, 99, 106, 113, 114, 117, 122, 123, 125, 129, 131, 150, 153, 166, 171, 176, 194, 199, 221, 225, 233, 248, 250, 251, 268, 272, 274, 274, 301, 301, 316, 328, 336, 347, 350, 355, 355, 356, 358, 382, 418, 419, 437, 456, 549, 550, 566, 567, 577, 595, 656, 674, 724, 793, 828, 831, 862, 869], "ζ = 1/2": [69, 69, 70, 70, 84, 84, 85, 85, 110, 110, 113, 113, 114, 114, 116, 116, 138, 138, 149, 149, 164, 164, 179, 179, 213, 213, 219, 219, 235, 235, 252, 252, 270, 270, 286, 286, 298, 298, 319, 319, 333, 333, 347, 347, 355, 355, 392, 392, 396, 396, 445, 445, 547, 547, 551, 551, 585, 585, 660, 660, 773, 773, 829, 829, 860, 860]}}, "density_of_states": {"bin_width_cm-1": 50, "percent_of_modes": [1, 10, 17, 10, 9, 9, 7, 7, 7, 2, 2, 3, 4, 3, 2, 1, 1, 4, 1], "percent_imaginary": 0.2}, "mean_frequency_cm-1": null, "zero_point_energy_meV_per_atom": null, "vibrational_entropy_J_per_K_mol_atoms": null, "isochoric_heat_capacity_J_per_K_mol_atoms": null}, "structure": {"cell": {"a": 3.958, "b": 27.316, "c": 5.702}, "sites": [["Sr", "4c", 0, 0.2865, 0.25], ["Sr", "4c", 0, 0.5533, 0.25], ["Ta", "4c", 0, 0.1597, 0.25], ["Ta", "4c", 0, 0.945, 0.25], ["O", "4a", 0, 0, 0], ["O", "4c", 0, 0.453, 0.25], ["O", "4c", 0, 0.6493, 0.25], ["O", "8f", 0, 0.0992, 0.0079], ["O", "8f", 0, 0.2063, 0.0119]], "relaxed_in": "r²SCAN", "starting_structure": "a calculated one from the Materials Project"}, "ground_state": {"method": "r²SCAN", "program": "our DFT code", "energy_above_hull_meV_per_atom": 0, "magnetic_order": "none"}, "notes_on_the_results": {"notes": ["There are imaginary modes at 2 of the 6 wavevectors that were calculated. The lowest calculated mode is 71i cm⁻¹ at q = (1/2, 1/2, 0). It has 93% of its kinetic energy on O. O moves furthest. So the crystal would distort at 0 K, unless zero-point motion prevents it. Heat can make such a structure stable, which harmonic phonons can't show.", "The sums over the modes don't count as values, since they need every mode to be real. With every imaginary mode, which is 0.2% of all, taken as a real one of the same size, the sums over the zone give a mean frequency of 328 cm⁻¹, a zero-point energy of 60.9 meV per atom, and at 298 K an entropy of 23.0 and a heat capacity of 19.7 J/(K·mol of atoms). The lowest gap in the spectrum runs from 467 to 510 cm⁻¹."]}, "run_times": {"this_property": ["Our DFT code, r²SCAN single point (22 atoms, 120 k-points): 34 s on 4 vCPUs (AMD EPYC).", "Our DFT code, r²SCAN single point, 97 runs: from 12 s (22 atoms, 120 k-points) to 53 s (44 atoms, 60 k-points) on 16 vCPUs (AMD EPYC), summing to 58 min.", "Our DFT code, r²SCAN DFPT permittivity and Born charges with their ground state (22 atoms, 40 k-points, further k-points of its own for the field's response): 25 s on 16 vCPUs (AMD EPYC).", "phonopy, phonon spectrum and thermal properties from given force constants (22 atoms): 5 s on 4 vCPUs (AMD EPYC).", "phonopy, phonon density of states from given force constants (22 atoms): 3 s on 4 vCPUs (AMD EPYC).", "phonopy, phonon dispersion from given force constants (22 atoms): 2 s on 4 vCPUs (AMD EPYC).", "Together these used 16 vCPU-hours."]}}